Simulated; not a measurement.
{"formula": "MnNi5Zn2", "space_group": "I4/mmm", "property": "Bader charges", "method": {"name": "r²SCAN, with Bader's analysis of the density", "program": "our DFT code", "known_error": "In our tests on over 100 crystals, our DFT code's and VASP's mean charges of an element differed by 0.01 e in the median, and by about 0.3 e at most, in perchlorates, where our DFT code's match a calculation with all the electrons."}, "notes": ["Sites are numbered by element in the order of the structure's list, and are given only where an element's atoms differ by 0.05 e or more.", "A Bader charge is not an oxidation state: in a salt it's usually smaller, and in an alloy it also counts how the atoms share the space.", "Our own script averages the atoms' charges, and gives any maximum of the density on a bond between two like atoms of a non-metal or metalloid to those atoms.", "Electrons between the atoms, as in an electride, count as an atom's unless the density has a maximum there.", "The remaining notes are on the crystal's structure and ground state.", "r²SCAN can give a metal moments that are too large, or that the real one lacks, and can choose the wrong order."], "structure": {"cell": {"a": 3.654, "c": 13.666}, "sites": [["Mn", "2a", 0, 0, 0], ["Ni", "2b", 0, 0, 0.5], ["Ni", "8g", 0, 0.5, 0.1242], ["Zn", "4e", 0, 0, 0.2498]], "relaxed_in": "r²SCAN", "starting_structure": "a calculated one from the Alexandria database"}, "values": {"mean_charges_e": {"Mn": 0.69, "Ni": -0.22, "Zn": 0.2}, "charges_of_unlike_sites_e": {"Ni1": -0.14, "Ni2": -0.24}, "mean_basin_volumes_Å3": {"Mn": 10.2, "Ni": 11.8, "Zn": 11.1}}, "ground_state": {"method": "r²SCAN", "program": "our DFT code", "energy_above_hull_meV_per_atom": 38, "magnetic_order": "antiferromagnetic"}, "run_times": {"this_property": ["Our DFT code, r²SCAN single point with Bader charges (16 atoms, 484 k-points, spin-polarised): 61 s on 16 vCPUs (AMD EPYC)."]}}